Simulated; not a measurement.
{"formula": "KCuPO4", "space_group": "Cmce", "property": "magnetic ground state among collinear orders", "method": {"name": "r²SCAN+U (U = 3 eV on Cu)", "program": "dft", "known_error": "It can choose the wrong order, or give one to a crystal that really has none, and on three antiferromagnets of divalent Cu in our tests, r²SCAN with a U made the strongest coupling 1.3 to 1.9 times the measured one. Its competing phases and elements may have used one too. Put on one zero, their energies agreed within 0.13 meV per atom in nine of ten, but about one magnetic run in fifty ended in another state."}, "notes": ["The moments are spins alone, and a site's is that within a sphere whose radius is about 0.4 of its atom's shortest bond.", "A label such as O3 counts that element's sites, in the structure's order.", "In our tests on ten oxides and oxychlorides of divalent Cu, the gap in r²SCAN with a U missed measured ones by 0.4 eV on average, and was from 1.0 too narrow to 0.4 too wide."], "caution": "Some of these results are doubtful; see the notes after them.", "values": {"magnetic_order": "antiferromagnetic", "kind_of_order_is_decided_in_this_method": true, "net_moment_μB_per_formula_unit": 0.0, "site_moments_μB": {"Cu": [0.69, -0.69], "O3": [0.06, -0.06]}, "list_of_orders": [{"order": "the ground state's order (spins opposed in all of the Cu–Cu pairs at 3.26 Å, all at 3.51 Å and all at 8.93 Å)", "energy_meV_per_magnetic_atom": -25}, {"order": "spins opposed in all of the Cu–Cu pairs at 3.26 Å, all at 3.51 Å and none at 8.93 Å", "energy_meV_per_magnetic_atom": -25}, {"order": "spins opposed in all of the Cu–Cu pairs at 3.26 Å, all at 3.51 Å and half at 8.93 Å", "energy_meV_per_magnetic_atom": -25}, {"order": "spins opposed in none of the Cu–Cu pairs at 3.26 Å, all at 3.51 Å and all at 8.93 Å", "energy_meV_per_magnetic_atom": -24}, {"order": "parallel spins", "energy_meV_per_magnetic_atom": 0}]}, "structure": {"cell": {"a": 7.037, "b": 6.509, "c": 17.829}, "sites": [["K", "8f", 0, 0.0159, 0.1715], ["Cu", "8c", 0.25, 0.25, 0], ["P", "8f", 0, 0.0182, 0.3941], ["O", "8f", 0, 0.0994, 0.3156], ["O", "8f", 0, 0.1988, 0.4545], ["O", "16g", 0.1815, 0.11, 0.5905]], "relaxed_in": "r²SCAN+U (U = 3 eV on Cu)", "starting_structure": "a calculated one from the Materials Cloud three-dimensional crystals database, as copied in the data set Massive Atomic Diversity"}, "ground_state": {"method": "r²SCAN+U", "program": "dft", "energy_above_hull_meV_per_atom": 0}, "notes_on_the_results": {"notes": ["By their coarse meshes of k-points, the list's energies can be several meV off.", "Spins are opposed in all of the Cu–Cu pairs at 3.25 Å and in all at 3.52 Å. The spins form alternating (111) layers, 2.3 Å apart.", "This is the lowest state found from 14 collinear starts. The list's distances and energies, per Cu, are from rougher runs with fewer k-points, on the structure relaxed from parallel spins. With the two compared states relaxed and with the full k-points, this state lies 26 meV per Cu below parallel spins. The list leaves out further states, from −24 up.", "The electrons with a U may settle in several states, and this is the lowest that a search found in this cell."]}}